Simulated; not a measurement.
{"formula": "CaSi", "space_group": "Pnma", "property": "electric field gradients and quadrupole couplings", "method": {"name": "r²SCAN", "program": "dft", "known_error": "In our tests on 74 crystals, 83 quadrupole couplings of various elements lay typically 10% from the measured ones, and within 25% four times in five, though small ones can be far off."}, "notes": ["The gradients are for atoms at rest. Vzz is the tensor's principal value of largest size. A coupling is the size of eQVzz/h, for the isotope's tabulated quadrupole moment Q (Stone, IAEA, INDC(NDS)-0833, 2021)."], "caution": "Some of these results are doubtful; see the notes after them.", "values": {"sites": {"Ca": {"Vzz_1e21_V_per_m2": 1.53, "asymmetry": 0.27, "Vzz_axis": "at 54° to its shortest bond (to Si)", "isotope": "43Ca", "quadrupole_coupling_size_MHz": 1.51, "highest_NQR_line_MHz": 0.32}, "Si": {"Vzz_1e21_V_per_m2": -2.94, "asymmetry": 0.9}}}, "structure": {"cell": {"a": 8.4, "b": 3.899, "c": 5.786}, "sites": [["Ca", "4c", 0.1801, 0.25, 0.1115], ["Si", "4c", 0.0372, 0.25, 0.6127]], "relaxed_in": "r²SCAN", "starting_structure": "a calculated one from the Alexandria database"}, "ground_state": {"method": "r²SCAN", "program": "dft", "energy_above_hull_meV_per_atom": 10, "magnetic_order": "none"}, "notes_on_the_results": {"notes": ["At Si, a coarser mesh of k-points may change the gradient by up to a quarter, or by 0.04 × 10²¹ V/m² where it is small.", "Where the asymmetry is near 1, Vzz's sign and axis say little.", "The remaining notes are on the crystal's structure and ground state.", "The crystal lies 10 meV per atom above another structure of this formula, a measured one (COD 1537395) in space group Cmcm."]}, "run_times": {"this_property": ["r²SCAN single point with electric field gradients, 2 runs (8 atoms): 6 s (960 k-points) and 11 s (2,100 k-points) on 16 vCPUs (AMD EPYC)."]}}